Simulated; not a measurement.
{"formula": "Hf2Ni2GaSb", "space_group": "I-42d", "property": "Seebeck coefficient against doping and temperature", "of": {"carriers": "holes"}, "method": {"name": "Boltzmann equation at a constant relaxation time, on r²SCAN's bands with spin–orbit coupling", "program": "The DFT code and BoltzTraP2 26.3.1", "known_error": "In our tests on 18 doped crystals with gaps under 1 eV in r²SCAN, it missed 76 measured coefficients by 24 μV/K in the median, and nine in ten by under 100."}, "notes": ["BoltzTraP2 interpolated the bands from 225 k-points that symmetry leaves distinct, and misses further points near the edges by about 1 meV.", "The undoped values hang on the gap, and the coefficient above all on the assumption that electrons and holes have the same relaxation time. At 300 K they hold only for a perfect crystal, since a real one's defects can outnumber so few carriers.", "Each mass is that of one parabolic band with as many holes and the same conductivity or Seebeck coefficient. Those are of the holes alone, and count the undoped crystal's own among them.", "The values without an axis are for grains of all orientations side by side.", "While one sign of carrier conducts, the coefficient depends on how the relaxation time changes with energy, and not on its length. The second set of values has scattering in proportion to the density of states, which in doped crystals missed measurements by more, nearly always falling short, and sometimes had the wrong sign.", "The highest power factor is sought among the dopings of 10¹⁷ to 10²¹ per cm³ that give the coefficient the carriers' own sign, and leave the Fermi level within 0.5 eV of the gap.", "Doping only moves the Fermi level in the static crystal's bands, which is crude at 10²¹ per cm³. Phonon drag and polarons are left out, and whether the crystal can be so doped or so heated isn't calculated.", "The remaining notes are on the crystal's structure and ground state.", "In an intermetallic compound, boride, carbide or silicide of a transition metal, the gap in r²SCAN can be too wide as well as too narrow."], "caution": "Some of these results are doubtful; see the notes after them.", "structure": {"cell": {"a": 5.967, "c": 11.905}, "sites": [["Hf", "8c", 0, 0, 0.2423], ["Ni", "8d", 0.2506, 0.25, 0.125], ["Ga", "4a", 0, 0, 0], ["Sb", "4b", 0, 0, 0.5]], "relaxed_in": "r²SCAN", "starting_structure": "a calculated one from the Open Quantum Materials Database"}, "values": {"net_doping_per_cm3": [1e+18, 1e+19, 1e+20, 1e+21], "seebeck_coefficient_microvolt_per_K": {"300 K": [588, 394, 218, 76], "600 K": [151, 484, 309, 131], "900 K": [-125, 37, 332, 168]}, "seebeck_coefficient_with_scattering_by_density_of_states_microvolt_per_K": {"300 K": [443, 254, 119, 40], "600 K": [-62, 370, 218, 71], "900 K": [-235, -131, 234, 103]}, "seebeck_coefficient_by_axis_microvolt_per_K": {"a": {"300 K": [591, 396, 221, 78], "600 K": [140, 486, 312, 134], "900 K": [-125, 37, 335, 171]}, "c": {"300 K": [584, 389, 214, 72], "600 K": [176, 479, 302, 124], "900 K": [-126, 36, 325, 161]}}, "conductivity_over_relaxation_time_1e18_per_ohm_m_s": {"300 K": [0.028, 0.28, 2.8, 26], "600 K": [0.063, 0.26, 2.5, 23], "900 K": [0.69, 0.66, 2.1, 18]}, "conductivity_over_relaxation_time_by_axis_1e18_per_ohm_m_s": {"a": {"300 K": [0.028, 0.28, 2.8, 27], "600 K": [0.066, 0.27, 2.6, 24], "900 K": [0.72, 0.69, 2.2, 19]}, "c": {"300 K": [0.028, 0.28, 2.7, 24], "600 K": [0.057, 0.24, 2.4, 20], "900 K": [0.62, 0.6, 1.9, 16]}}, "undoped_seebeck_coefficient_microvolt_per_K": {"300 K": -239, "600 K": -148, "900 K": -142}, "undoped_seebeck_coefficient_with_scattering_by_density_of_states_microvolt_per_K": {"300 K": -415, "600 K": -287, "900 K": -244}, "undoped_seebeck_coefficient_by_axis_microvolt_per_K": {"a": {"300 K": -317, "600 K": -158, "900 K": -141}, "c": {"300 K": -10, "600 K": -126, "900 K": -142}}, "undoped_conductivity_over_relaxation_time_1e18_per_ohm_m_s": {"300 K": 0.00011, "600 K": 0.063, "900 K": 0.7}, "undoped_conductivity_over_relaxation_time_by_axis_1e18_per_ohm_m_s": {"a": {"300 K": 0.00012, "600 K": 0.067, "900 K": 0.73}, "c": {"300 K": 8e-05, "600 K": 0.056, "900 K": 0.63}}, "undoped_carriers_of_each_sign_per_cm3": {"300 K": 1400000000000000.0, "600 K": 9.2e+17, "900 K": 1.1e+19}, "fermi_level_below_the_valence_band_top_eV": {"300 K": [-0.09, -0.03, 0.04, 0.16], "600 K": [-0.24, -0.15, -0.02, 0.14], "900 K": [-0.28, -0.25, -0.11, 0.09]}, "conductivity_mass_in_electron_masses": {"300 K": [0.99, 1.0, 1.0, 1.1], "600 K": [1.1, 1.1, 1.1, 1.2], "900 K": [1.4, 1.4, 1.4, 1.5]}, "seebeck_mass_in_electron_masses": {"300 K": [2.1, 2.1, 2.4, 2.6], "600 K": [2.5, 2.5, 2.5, 2.5], "900 K": [2.5, 2.5, 2.5, 2.4]}, "highest_power_factor_over_relaxation_time_1e10_W_per_m_K2_s": {"300 K": 18, "600 K": 40, "900 K": 52}, "doping_at_that_power_factor_per_cm3": {"300 K": 4e+20, "600 K": 7e+20, "900 K": 9e+20}, "seebeck_coefficient_at_that_power_factor_microvolt_per_K": {"300 K": 122, "600 K": 158, "900 K": 177}, "gap_of_these_bands_eV": 0.51}, "ground_state": {"method": "r²SCAN", "program": "dft", "energy_above_hull_meV_per_atom": 0, "magnetic_order": "none"}, "notes_on_the_results": {"notes": ["The undoped crystal's own electrons and holes change the coefficient by 10 μV/K or more up to 10¹⁹ per cm³ at 600 K and up to 10²⁰ at 900 K, and the second set's often at heavier doping and lower temperature too. Those values, of which some even have their sign reversed, hang on the gap, and on giving electrons and holes the same relaxation time. HSE06 gives these bands a gap of 0.50 eV.", "The bands have a gap of 0.51 eV, against a gap of 0.58 eV without spin–orbit coupling.", "Within 0.3 eV of their top, the valence bands have maxima at Γ (one valley) and at Γ (one valley, shared by 2 bands, 0.09 eV lower)."]}, "run_times": {"this_property": ["r²SCAN+SOC single point with band energies, 3 runs (12 atoms, 5×5×5 k-mesh): from 46 s (bands at 27 k-points) to 1.7 min (bands at 124 k-points) on 16 vCPUs (Intel Xeon), summing to 4.0 min.", "BoltzTraP2, band interpolation and Boltzmann transport (12 atoms, 22 bands, 225 irreducible k-points): 7 s on 4 vCPUs (AMD EPYC).", "BoltzTraP2, band interpolation and search for valleys (12 atoms, 22 bands, 225 irreducible k-points): 3 s on 4 vCPUs (AMD EPYC).", "Together these used 64 vCPU-minutes."]}}